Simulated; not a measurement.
{"formula": "Y(HF)(BF4)2F", "space_group": "P2_1/m", "property": "refractive index and optical absorption", "method": {"name": "r²SCAN by independent particles, moved to HSE06's gap, without excitons, local fields, phonons or spin–orbit coupling", "program": "dft", "known_error": "In our tests on 54 crystals with direct gaps over 1.2 eV, it missed the refractive index measured below the gap by 3% on average, while Abbe numbers were about a quarter too high, and absorption near the edge was often only half the measured."}, "notes": ["The onsets rest on HSE06's gap, which is too narrow in such halides, and leave out excitons, which lower a real edge and so take back part of that error. In our tests on five, that gap lay from 1.5 eV under the measured edge of absorption to 0.3 above it.", "Coordinates of k are in the reciprocal axes of the conventional cell.", "The remaining notes are on the crystal's structure and ground state.", "The gap of a halide in r²SCAN is typically 25 to 35% too narrow, by our tests."], "values": {"refractive_index_at_long_wavelengths": 1.4, "electronic_permittivity": 1.96, "refractive_index_at_589_nm": 1.4, "birefringence_at_long_wavelengths": 0.009, "birefringence_at_589_nm": 0.009, "abbe_number": 130, "onset_of_direct_absorption_at_1_per_μm_eV": 10.37, "onset_above_band_gap_eV": 0.11, "onset_of_direct_absorption_at_10_per_μm_eV": 10.85, "direct_absorption_at_589_nm_per_μm": 0, "efficiency_of_an_ideal_solar_cell_0.5_μm_thick_by_direct_absorption_percent": 0.0}, "structure": {"cell": {"a": 6.956, "b": 5.666, "c": 8.599, "beta": 113.27}, "sites": [["Y", "2e", 0.2281, 0.25, 0.154], ["B", "2e", 0.4226, 0.25, 0.8104], ["B", "2e", 0.7405, 0.25, 0.5506], ["H", "2e", 0.9393, 0.25, 0.3522], ["F", "2a", 0, 0, 0], ["F", "2e", 0.2743, 0.25, 0.8841], ["F", "2e", 0.3317, 0.25, 0.639], ["F", "2e", 0.5662, 0.25, 0.3974], ["F", "2e", 0.922, 0.25, 0.5197], ["F", "2e", 0.9398, 0.25, 0.2404], ["F", "4f", 0.2613, 0.5491, 0.3541], ["F", "4f", 0.4466, 0.5481, 0.13]], "relaxed_in": "r²SCAN", "starting_structure": "a guess, made by putting other elements into another crystal's structure, and relaxing or resizing it with learned potentials"}, "ground_state": {"method": "r²SCAN", "program": "dft", "energy_above_hull_meV_per_atom": 0, "magnetic_order": "none"}, "notes_on_the_results": {"notes": ["Every transition is moved up by 1.57 eV, which makes the least direct gap 10.27 eV, as in HSE06. That is also its band gap, to within 0.02 eV.", "The transition across r²SCAN's least direct gap, at the zone-boundary point k = (0.5, 0, 0), is weak: its Kane energy 2|p|²/m is 0.09 eV, as a mean over polarisations. The first transition at that point whose mean Kane energy is 1 eV or more lies 2.26 eV higher.", "Some polarisation reaches 1 per μm at 10.31 eV, and at 10.63 eV all of them do, a spread of 0.32 eV. The first polarisation lies along b and the last perpendicular to the bc plane, 90° apart.", "Up to 17 eV, the mean ε₂, smoothed by 0.1 eV, has peaks of 1.7 at 12.9 eV and 1.2 at 16.1 eV."]}, "run_times": {"this_property": ["HSE06 single point with band energies (28 atoms, 24 k-points, bands at 4 k-points): 14 s on 16 vCPUs (AMD EPYC).", "r²SCAN single point with independent-particle optics (28 atoms, 60 k-points, 30-point k-mesh for the optics, 190 bands, k·p interpolation between the k-points): 2.8 min on 4 vCPUs (Intel Xeon).", "r²SCAN single point with independent-particle optics (28 atoms, 60 k-points, 1 k-point for the optics, 74 empty bands): 9 s on 16 vCPUs (AMD EPYC).", "Together these used 17 vCPU-minutes."]}}